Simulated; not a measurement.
{"formula": "HoAgPb", "space_group": "P6_3mc", "property": "Seebeck coefficient against doping and temperature", "of": {"carriers": "holes"}, "method": {"name": "Boltzmann equation at a constant relaxation time, on HSE06's bands without spin–orbit coupling, as our own script fitted them to its levels and r²SCAN's", "program": "Our DFT code and BoltzTraP2 26.3.1", "known_error": "In our tests on five undoped semimetals at 300 K, it had the wrong sign in two, and missed the measured coefficients by 8 to 79 μV/K, while it gave another, Fe₂VAl, a false gap of about 1 eV. In later tests with our DFT code on ScAs and WSi₂, whose bands overlap by over 1 eV, it had the right signs, and missed their small coefficients by up to 7 μV/K. Our only test on a doped crystal whose bands overlap by over 0.1 eV in r²SCAN was Cu₃SbSe₄, which is really a semiconductor, and there it missed measured coefficients by up to 370 μV/K. Those tests were with spin–orbit coupling."}, "notes": ["Each mass is that of one parabolic band with as many holes and the same conductivity or Seebeck coefficient. Those are of the holes alone, and count the undoped crystal's own among them.", "The values without an axis are for grains of all orientations side by side.", "While one sign of carrier conducts, the coefficient depends on how the relaxation time changes with energy, and not on its length. The second set of values has scattering in proportion to the density of states, which in doped crystals missed measurements by more, nearly always falling short, and sometimes had the wrong sign. Among undoped semimetals it had the measured sign in CoSi, NbP, NbAs, TaAs and ScAs, but on r²SCAN's bands not in Fe₂VAl.", "Doping only moves the Fermi level in the static crystal's bands, which is crude at 10²¹ per cm³. Phonon drag and polarons are left out, and whether the crystal can be so doped or so heated isn't calculated.", "The remaining notes are on the crystal's structure and ground state.", "Ho is calculated as trivalent, with its 4f electrons held in the core, so their moment and levels are left out. Its PAW file is pslibrary's, regenerated with an added f projector that was set by agreement with VASP.", "The ground state's values with spin–orbit coupling are our DFT code's without it, plus the changes that VASP finds in r²SCAN, since our DFT code can't add it with our PAW files that hold 4f electrons in the core."], "caution": "Some of these results are doubtful; see the notes after them.", "structure": {"cell": {"a": 4.753, "c": 7.481}, "sites": [["Ho", "2a", 0, 0, 0], ["Ag", "2b", "1/3", "2/3", 0.1788], ["Pb", "2b", "1/3", "2/3", 0.7802]], "relaxed_in": "r²SCAN", "starting_structure": "a calculated one from the Materials Project"}, "values": {"seebeck_coefficient_microvolt_per_K": null}, "ground_state": {"method": "r²SCAN", "program": "our DFT code", "energy_above_hull_meV_per_atom": 0, "magnetic_order_without_4f_moments": "none"}, "notes_on_the_results": {"notes": ["The fit to HSE06's levels misses by more than our check allows. So the figures are only a guide, and aren't counted as this crystal's values.", "The bands are r²SCAN's, corrected by a fit to HSE06's own levels at 98 k-points. Near the edges the fit misses a point that is left out of it by about 49 meV, on average.", "The bands have an overlap of 1.07 eV, against an overlap of 0.96 eV in r²SCAN. A narrow gap or an overlap can change much with the method, and these results with it. The 4f electrons of Ho are held in the core. That leaves out their moments, which would scatter the carriers, and their levels, which may lie in the gap and trap them.", "Within 0.3 eV of their top, the valence bands have maxima at a point near k = (0, 0, 0.12) (2 valleys) and at a point near k = (0, 0, 0.1) (2 valleys, 0.02 eV lower). Here k is in the reciprocal axes of the conventional cell. Valleys with a barrier of under 15 meV between them count as one.", "These bands leave out spin–orbit coupling, which our DFT code can't give with the PAW files that we made to hold 4f in the core. It would change the coefficient wherever it splits or moves a band's edge. In VASP's r²SCAN, the bands have an overlap of 0.93 eV with it, and an overlap of 0.96 eV without.", "BoltzTraP2 interpolated the bands from 665 k-points that symmetry leaves distinct, and misses further points in and around the overlap by about 3 meV.", "If the real crystal has a gap, even HSE06 may leave it too narrow or closed, since the structure was relaxed without one, which can move the bonds that set it.", "The undoped crystal's own electrons and holes change the coefficient by 10 μV/K or more up to 10²⁰ per cm³ at 300 K, up to 10²⁰ at 600 K and up to 10²¹ at 900 K, and the second set's often at heavier doping and lower temperature too. Those values, of which some even have their sign reversed, hang on the overlap, and on giving electrons and holes the same relaxation time.", "The undoped values hang on the overlap, and the coefficient above all on the assumption that electrons and holes have the same relaxation time. At 300, 600 and 900 K the two sets disagree even in its sign, so the bands alone don't settle it.", "The highest power factor is sought among the dopings of 10¹⁷ to 10²¹ per cm³ that give the coefficient the carriers' own sign, and leave the Fermi level within 0.5 eV of the overlap. At 300, 600 and 900 K it is still rising at one of those limits. At 300, 600 and 900 K its coefficient is under 100 μV/K in size, so the carriers' own conduction of heat would leave a poor thermoelectric.", "The remaining notes are on the crystal's structure and ground state.", "Learned potentials relaxed some other structures of this formula and put them higher, and DFT didn't calculate them, so one may still be lower."]}, "run_times": {"this_property": ["Our DFT code, r²SCAN single point with band energies, 5 runs (6 atoms, 486 k-points): from 14 s (bands at 10 k-points) to 29 s (bands at 171 k-points) on 4 vCPUs (AMD EPYC), summing to 92 s.", "Our DFT code, r²SCAN single point with band energies, 2 runs (6 atoms, 486 k-points, bands at 245 k-points): 8 to 13 s each on 16 vCPUs (AMD EPYC).", "Gaussian-process model of a hybrid's correction to the bands, 5 runs: 1 to 2 s each on 4 vCPUs (AMD EPYC), summing to 9 s.", "Our DFT code, HSE06 single point with band energies, 4 runs (6 atoms, 75 k-points, light settings): from 2.0 min (bands at 20 k-points) to 3.1 min (bands at 28 k-points) on 16 vCPUs (AMD EPYC), summing to 11 min.", "BoltzTraP2, band interpolation and Boltzmann transport (6 atoms, 11 bands, 665 irreducible k-points): 26 s on 4 vCPUs (AMD EPYC).", "BoltzTraP2, band interpolation and search for valleys (6 atoms, 11 bands, 665 irreducible k-points): 22 s on 4 vCPUs (AMD EPYC).", "Together these used 3.1 vCPU-hours."]}}